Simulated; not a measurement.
{"formula": "AgBi2PtO6", "space_group": "R3", "property": "orbital make-up of the electronic states", "method": {"name": "r²SCAN, with Löwdin's projections of the states", "program": "our DFT code", "known_error": "In our tests on 61 crystals, our DFT code and VASP agreed within 0.05 eV on a centre and 1 point on a share nine times in ten, but another choice of orbitals often changes a share by 10 to 60% of itself, and typically moves a centre by 0.1 eV, or by 0.3 for an early metal's d and 0.7 for a metal's p."}, "notes": ["Our DFT code projects the states on free atoms' orbitals, made orthogonal by Löwdin's method, and our own script averages over energy, so counts and shares are approximate.", "A shell's centre is the mean energy of the middle 80% of its filled states, over all its element's atoms, and its marks are the means around their 10% and 90% points. Its count includes its share of the bonds, so a formally empty shell has one too.", "What a shell has below the lowest energy that is counted, as in the 2s bands of N, O and F, is left out, so its count can be short.", "Energies are from the Fermi level, and states are counted down to −12 eV, or −17 for Bi 6s. A shell may have gaps between its marks, so its centre is a mean and needn't be a level. Weight in a distant band can pull a mark far out, and the centre too.", "Densities of states are of both spins, and are converged to about 5%, except beside narrow peaks and in dips. Those at the Fermi level are averaged over about 0.1 eV, so beside a steep edge they take in its tail.", "The rest of the states lies in shells that aren't named, such as most elements' outer s, or in no orbital, as between the atoms. Most metals' empty p shells aren't projected on, so their neighbours' counts and shares take in part of that weight.", "These states are calculated without spin–orbit coupling, which would split Bi 6p and Pt 5d."], "caution": "The crystal's structure or ground state is in some doubt; see the notes after the results.", "values": {"filled_shells": {"Ag 4d": {"electrons_per_atom": 9.8, "centre_eV": -2.53, "lower_mark_eV": -4.3, "upper_mark_eV": -1.1}, "Bi 6s": {"electrons_per_atom": 1.7, "centre_eV": -9.24, "lower_mark_eV": -11.1, "upper_mark_eV": -1.7}, "Bi 6p": {"electrons_per_atom": 1.3, "centre_eV": -4.75, "lower_mark_eV": -6.9, "upper_mark_eV": -1.8}, "Pt 5d": {"electrons_per_atom": 7.5, "centre_eV": -4.5, "lower_mark_eV": -6.9, "upper_mark_eV": -1.1}, "O 2p": {"electrons_per_atom": 4.9, "centre_eV": -3.91, "lower_mark_eV": -6.9, "upper_mark_eV": -1.2}}, "states_at_the_fermi_level_per_eV_per_atom": 0.44, "mean_states_per_eV_per_atom_in_ranges_from_the_fermi_level": {"−1.5 to 0 eV": 0.46, "−0.3 to 0 eV": 0.33, "0 to 0.3 eV": 0.33, "0 to 1.5 eV": 0.081}, "shares_at_the_fermi_level_percent": {"O 2p": 60, "Pt 5d": 18, "Bi 6s": 12, "Ag 4d": 5, "Bi 6p": 3, "the rest": 3}, "states_at_the_fermi_level_per_eV_per_atom_of_its_element": {"Ag 4d": 0.21, "Bi 6s": 0.27, "Bi 6p": 0.071, "Pt 5d": 0.78, "O 2p": 0.44}}, "structure": {"cell": {"a": 5.749, "c": 15.096}, "sites": [["Ag", "3a", 0, 0, 0], ["Bi", "3a", 0, 0, 0.219], ["Bi", "3a", 0, 0, 0.7371], ["Pt", "3a", 0, 0, 0.5318], ["O", "9b", 0.05, 0.3497, 0.1285], ["O", "9b", 0.0668, 0.6719, 0.2823]], "relaxed_in": "r²SCAN", "starting_structure": "a calculated one from the Alexandria database"}, "ground_state": {"method": "r²SCAN", "program": "our DFT code", "energy_above_hull_meV_per_atom": 94, "magnetic_order": "none"}, "notes_on_the_results": {"notes": ["Within 1.5 eV of the Fermi level the density of states, per eV and atom and averaged over about 0.1 eV, is highest (0.91) at −1.00 eV. It stays above half of that from −1.23 to −0.78 eV. Unaveraged, it is under 0.002, as in a gap or a very light band, from about +0.28 to +1.28 eV.", "The remaining notes are on the crystal's structure and ground state.", "The crystal's relaxation moved far from the starting structure."]}, "run_times": {"this_property": ["Our DFT code, r²SCAN single point with density of states (10 atoms, 8×8×8 k-mesh, 14×14×14 k-mesh for the density of states): 52 s on 16 vCPUs (Intel Xeon)."]}}